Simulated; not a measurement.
{"formula": "RhNpRuO6", "space_group": "P-31c", "property": "magnetic ground state among collinear orders", "method": {"name": "r²SCAN", "program": "dft", "known_error": "On compounds of Ce, Yb and the actinides in our tests, it told rightly whether a magnet has a net moment or is an antiferromagnet in 29 of 41, and gave moments to 30 of 43 that have no magnetic order."}, "notes": ["The moments are spins alone, and a site's is that within a sphere whose radius is about 0.4 of its atom's shortest bond. That holds only a third to three quarters of a 4d or 5d ion's spin.", "The values with spin–orbit coupling rest on a further run, with no atom moved and the spins started along c. All the others leave it out. A small change in an actinide's spin doesn't show that the coupling matters little.", "A partly filled 5f shell has several states in r²SCAN, and a calculation can end in one that is up to 0.1 eV per atom above the lowest, with another gap and another ranking of the magnetic orders.", "The moments on neptunium are the spins alone, without the orbital moment, which opposes the spin and is usually as large or larger. The real moments on neptunium, and their order, may be quite different, or they may vanish.", "r²SCAN puts the filled 5f levels of neptunium too high and the empty ones too low, so the real gap may be much wider than r²SCAN's, as it was by 1.5 to 2 eV in our tests of three dioxides.", "The magnetic orders were compared without spin–orbit coupling, which is strong on Ru, and can change which is lowest."], "caution": "Some of these results are doubtful; see the notes after them.", "structure": {"cell": {"a": 5.131, "c": 9.005}, "sites": [["Rh", "2c", "1/3", "2/3", 0.25], ["Np", "2d", "2/3", "1/3", 0.25], ["Ru", "2b", 0, 0, 0], ["O", "12i", 0.0081, 0.3309, 0.1242]], "relaxed_in": "r²SCAN", "starting_structure": "a calculated one from the Alexandria database"}, "values": {"magnetic_order": "antiferromagnetic", "kind_of_order_is_decided_in_this_method": true, "net_moment_μB_per_formula_unit": 0.0, "site_moments_μB": {"Np": [1.12, -1.12], "Ru": [0.65, -0.65], "O": [0.07, -0.07, 0.02, -0.02]}, "with_spin_orbit": {"sizes_of_spin_moments_μB": {"Np": 1.01, "Ru": 0.65}}, "without_it_on_the_same_k_points": {"sizes_of_spin_moments_μB": {"Np": 1.12, "Ru": 0.65}}, "list_of_orders": [{"order": "Np opposed to Ru (spins opposed in all of the Np–Ru pairs at 3.72 Å, none of the Np–Np pairs at 5.13 Å and none at 5.39 Å)", "energy_meV_per_magnetic_atom": -7.0}, {"order": "spins opposed in half of the Np–Ru pairs at 3.72 Å, none of the Np–Np pairs at 5.13 Å and none at 5.39 Å", "energy_meV_per_magnetic_atom": -4.6}, {"order": "the ground state's order (spins opposed in 2/3 of the Np–Ru pairs at 3.72 Å, 2/3 of the Np–Np pairs at 5.13 Å and 2/3 at 5.39 Å)", "energy_meV_per_magnetic_atom": -4.6}, {"order": "parallel spins", "energy_meV_per_magnetic_atom": 0}]}, "ground_state": {"method": "r²SCAN", "program": "dft", "energy_above_hull_meV_per_atom": 80}, "notes_on_the_results": {"notes": ["By their coarse meshes of k-points, the list's energies can be several meV off.", "Spins are opposed in 2/3 of the Np–Ru pairs at 3.72 Å and in none of the Ru–Ru pairs at 4.50 Å. The spins form alternating (110) layers, 2.6 Å apart.", "This is the lowest state found from ten collinear starts. The list's distances and energies, per Np or Ru atom, are from rougher runs with fewer k-points, on the structure relaxed from parallel spins. With the full k-points, and relaxed only where that promised a gain, this state lies 4.6 meV per Np or Ru atom below parallel spins. Relaxing this order promised next to no gain, so its structure is the one to which the parallel start relaxed. The order that is lowest in the list has no final run to set against this one, so the pattern of the opposed spins is in doubt. The list leaves out further states, from −3.4 up.", "The ground state's band edges weren't searched for again with spin–orbit coupling, so its gap with that may be too wide."]}}